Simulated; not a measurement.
{"material": "amorphous SiO₂/largely crystalline HfO₂ with an oxide layer of 75% Dy and 25% Tl", "family": "dipole layers between amorphous silica and largely crystalline hafnia", "design": {"dopant": "Tl", "codopant": "Dy", "share": 75}, "added_cations_1e14_per_cm2": {"Dy": 5.44, "Tl": 1.81}, "method": "Learned potentials made this structure. NEP89 quenched the two films, and PET-MAD relaxed them, and then, with every mass set to 25 u, melted the middle of the stack at 5000 K, held it at 3200 K for 4.5 ps, cooled it to 1400 K in 9 ps and then to 100 K, and relaxed it. r²SCAN in our DFT code at 500 eV (PAW, Γ point, dipole correction) then relaxed it for up to 12 steps, towards 0.12 eV/Å. Atoms tagged 0 stayed where the potentials put them, and those tagged 2 moved as one body. The undoped stacks' and crystalline oxides' values were calculated beforehand in our DFT code, with the same PAW files. A threshold shift is the vacuum step of a blank, which is the same stack with a layer of HfO₂, less this stack's. The learned potential is poor for open 4f shells, so it melted Y in place of Dy, and only the DFT relaxation tells the two apart. There Dy is trivalent, with its 4f electrons held in the core, so their levels are left out of the gap.", "check_against_measurements": "This method missed its check: for six elements, differences between mean shifts were 0.32 V off, where 0.25 was allowed and predicting no change gives 0.44. That supports a large change's direction, and not its size. The other quantities are unchecked. Measured with Dy alone, in other stacks: about −0.25 V from a 1 nm cap, of which an unknown share reached the interface (Van Elshocht et al., Journal of Vacuum Science and Technology B 27, 209, 2009). No measured shift was compared for Tl.", "limits": "There is no silicon channel, gate metal or fixed charge, and the layer was put at the interface by hand. The potentials have no explicit long-range electrostatics. PET-MAD's energies favour large dipoles more than r²SCAN's do, so it probably exaggerates differences between layers. The slab's free faces can set its gap. The melt's height is fixed by an assumed volume for each oxide, which the added thickness mostly repeats.", "note": "This is one small glass. Its step scatters from glass to glass by 0.6 to 1.2 V, depending on the layer, so only the mean of many is a prediction. A state's shares are as our DFT code divides it among the atoms, and another division would give other shares.", "caution": "Some of these results are doubtful; see the notes after them.", "zero_of_the_shifts": "The blank only adds HfO₂ to HfO₂, which should shift nothing, yet its vacuum step lies 0.26 ± 0.05 V from that of the stack with no layer, for an unknown cause. So the zero of these shifts is unsure by about that much, and those from the blank were mostly more negative than the measured ones.", "threshold_shift_of_all_cells_V": {"mean": -0.504, "standard_error": 0.078, "cells": 124, "mean_from_the_stack_with_no_layer": -0.222}, "r2SCAN": {"vacuum_step_hafnia_less_silica_eV": -2.092, "slab_gap_eV": 3.64, "highest_filled_state_shares": {"O": 0.94, "Si": 0.04, "Hf": 0.0, "Dy": 0.01, "Tl": 0.01}, "lowest_empty_state_shares": {"O": 0.39, "Si": 0.0, "Hf": 0.61, "Dy": 0.0, "Tl": 0.0}, "threshold_shift_V": 0.803, "largest_force_left_eV_per_angstrom": 0.6, "dopants": {"Dy": {"effective_coordination_number": 5.32, "oxygen_bond_angstrom": 2.271, "share_of_its_oxygens_on_Si": 0.48, "share_of_its_oxygens_on_Hf": 0.48}, "Tl": {"effective_coordination_number": 2.93, "oxygen_bond_angstrom": 2.576, "share_of_its_oxygens_on_Si": 0.5, "share_of_its_oxygens_on_Hf": 0.5}}, "Si_O_Si_bridges": 43, "oxygens_on_one_Si": 10, "O_O_bonds": 0}, "structure_from_the_learned_potentials": {"cell_angstrom": [10.5, 10.5, 29.0], "elements": "O O O Si O Si Si Si Si O O O Si O O Si O O Si O Si O O Si O Si O Si O Si O O O O O Si O O Si O Si O O O O O O Si O O O O O O O Si O Si Si Si Si O Si O O O O O Si O O O O Hf O Hf Hf O O O O O O O O O Hf Hf O O O Hf O Hf O O O O Hf O Hf O O O Hf O Hf Hf O O O O Hf Hf Hf O Hf Hf O Hf O O O Hf Hf Hf O O O Hf O Hf O O O O O O O O Hf O O O Dy O O Dy O Dy Dy Dy O O O O O Tl O Dy Tl O", "tags": "101001111001011111000011000010001111110101010010000100011110101101010100221221221222211121211122222122112111212212211112111122121221112121111222111111111111111111", "positions_angstrom": [[2.343, 7.73, 10.564], [8.64, 5.703, 7.458], [2.441, 9.874, 9.017], [5.654, 4.928, 6.648], [6.681, 10.021, 8.758], [6.328, 1.1, 8.99], [1.961, 4.168, 14.859], [1.38, 9.517, 13.025], [1.625, 4.793, 9.176], [6.353, 4.644, 8.095], [8.553, 8.902, 7.34], [5.39, 6.344, 10.751], [1.719, 0.686, 8.439], [9.199, 0.836, 11.527], [4.631, 8.404, 9.331], [10.33, 0.145, 10.584], [5.14, 1.417, 10.038], [3.561, 5.808, 12.554], [2.967, 1.622, 5.87], [2.766, 3.223, 5.559], [8.082, 9.222, 8.837], [2.188, 3.916, 7.928], [7.302, 8.025, 9.808], [4.205, 5.277, 11.2], [8.873, 7.211, 5.311], [7.969, 4.474, 8.305], [9.904, 9.843, 5.299], [2.728, 4.519, 6.513], [10.035, 5.777, 11.727], [0.227, 0.651, 5.84], [0.451, 7.987, 6.681], [4.494, 1.259, 5.377], [9.016, 3.306, 11.716], [9.414, 9.74, 9.58], [0.506, 4.03, 10.055], [2.998, 8.37, 9.263], [0.845, 1.164, 9.775], [5.308, 10.1, 14.201], [8.563, 2.838, 5.917], [4.824, 3.735, 11.401], [8.208, 5.837, 5.887], [7.64, 1.841, 9.672], [2.876, 1.287, 7.464], [6.758, 2.034, 12.066], [8.455, 3.114, 7.531], [5.592, 3.574, 5.783], [0.616, 3.318, 15.083], [9.53, 8.482, 6.127], [0.432, 0.506, 7.456], [6.58, 5.996, 5.84], [1.726, 0.815, 5.178], [0.741, 9.764, 11.568], [4.114, 5.325, 6.774], [0.811, 6.047, 8.467], [7.326, 1.817, 5.502], [5.745, 7.925, 10.389], [4.376, 1.118, 12.393], [5.242, 2.17, 11.468], [4.663, 9.965, 12.728], [1.43, 6.865, 7.215], [8.156, 2.029, 11.237], [1.761, 5.754, 6.064], [9.648, 4.532, 10.85], [2.924, 5.103, 10.137], [8.563, 4.352, 5.232], [0.98, 0.16, 14.082], [5.712, 1.647, 7.616], [8.416, 4.706, 9.798], [5.797, 2.002, 6.045], [5.459, 8.975, 11.711], [2.737, 7.598, 7.845], [9.898, 2.016, 5.536], [8.338, 2.98, 22.009], [9.811, 9.979, 23.393], [7.14, 2.541, 15.091], [9.813, 2.98, 23.393], [1.974, 8.229, 22.29], [6.9, 8.285, 19.981], [0.607, 4.728, 23.761], [3.087, 6.479, 22.006], [9.284, 9.711, 18.748], [5.808, 6.481, 21.812], [8.666, 1.231, 23.822], [3.415, 4.73, 23.82], [8.336, 6.483, 22.009], [4.556, 1.396, 19.344], [5.775, 2.957, 19.712], [2.739, 8.267, 18.246], [0.606, 8.23, 23.764], [9.196, 8.248, 16.364], [5.807, 9.98, 21.812], [5.485, 9.93, 19.565], [2.101, 2.936, 18.314], [0.366, 6.301, 19.778], [0.561, 2.979, 21.805], [5.855, 1.229, 23.769], [3.089, 2.98, 22.005], [8.667, 8.232, 23.822], [4.561, 2.978, 23.396], [1.526, 10.101, 18.192], [7.224, 1.231, 22.297], [3.414, 1.23, 23.819], [9.63, 2.879, 18.064], [8.836, 0.839, 16.526], [7.226, 4.73, 22.295], [1.717, 8.23, 16.464], [5.504, 6.542, 19.567], [0.424, 10.16, 19.813], [0.558, 9.978, 21.806], [6.947, 4.81, 20.153], [0.559, 6.48, 21.807], [8.668, 4.732, 23.821], [8.032, 8.246, 18.014], [7.222, 8.231, 22.299], [1.976, 4.728, 22.29], [1.745, 1.218, 20.202], [2.862, 4.836, 18.168], [3.045, 1.124, 17.821], [9.737, 4.601, 19.881], [4.558, 9.979, 23.396], [1.429, 8.188, 20.002], [7.111, 2.982, 18.193], [1.782, 4.76, 20.133], [8.298, 4.834, 18.446], [1.975, 1.23, 22.289], [9.812, 6.48, 23.393], [9.052, 5.103, 16.6], [5.856, 4.729, 23.766], [1.436, 5.638, 14.357], [4.559, 6.478, 23.396], [5.81, 2.979, 21.811], [8.374, 1.193, 18.527], [6.823, 6.475, 18.019], [9.206, 6.85, 18.877], [3.414, 8.23, 23.818], [3.951, 6.626, 18.065], [0.606, 1.23, 23.761], [6.985, 1.147, 20.142], [4.545, 4.514, 19.305], [9.742, 1.334, 20.01], [0.525, 2.938, 19.645], [3.086, 9.98, 22.006], [8.335, 9.981, 22.009], [5.854, 8.23, 23.771], [2.986, 1.259, 14.511], [4.346, 8.245, 19.925], [3.066, 9.594, 12.981], [9.181, 2.989, 15.82], [1.299, 6.187, 18.002], [6.357, 0.731, 15.795], [0.206, 6.636, 15.962], [1.488, 6.528, 12.164], [0.966, 8.087, 13.605], [2.824, 4.583, 16.22], [6.794, 10.07, 17.903], [4.057, 9.76, 17.965], [1.817, 1.088, 16.273], [3.768, 7.142, 14.826], [3.004, 3.303, 13.977], [0.284, 10.04, 16.166], [5.618, 4.288, 14.737], [4.391, 1.525, 16.334]]}, "structure_after_r2SCAN": {"cell_angstrom": [10.5, 10.5, 29.0], "elements": "O O O Si O Si Si Si Si O O O Si O O Si O O Si O Si O O Si O Si O Si O Si O O O O O Si O O Si O Si O O O O O O Si O O O O O O O Si O Si Si Si Si O Si O O O O O Si O O O O Hf O Hf Hf O O O O O O O O O Hf Hf O O O Hf O Hf O O O O Hf O Hf O O O Hf O Hf Hf O O O O Hf Hf Hf O Hf Hf O Hf O O O Hf Hf Hf O O O Hf O Hf O O O O O O O O Hf O O O Dy O O Dy O Dy Dy Dy O O O O O Tl O Dy Tl O", "tags": "101001111001011111000011000010001111110101010010000100011110101101010100221221221222211121211122222122112111212212211112111122121221112121111222111111111111111111", "positions_angstrom": [[2.41, 7.721, 10.576], [8.64, 5.703, 7.458], [2.436, 9.872, 9.029], [5.654, 4.928, 6.648], [6.681, 10.021, 8.758], [6.349, 1.102, 8.978], [2.268, 3.926, 14.682], [1.388, 9.636, 12.924], [1.623, 4.792, 9.172], [6.353, 4.644, 8.095], [8.553, 8.902, 7.34], [5.412, 6.273, 10.635], [1.719, 0.686, 8.439], [9.22, 0.855, 11.539], [4.651, 8.398, 9.286], [10.317, 0.164, 10.556], [5.173, 1.391, 10.04], [3.662, 5.804, 12.517], [2.967, 1.622, 5.87], [2.766, 3.223, 5.559], [8.082, 9.222, 8.837], [2.188, 3.916, 7.928], [7.324, 7.988, 9.752], [4.236, 5.227, 11.147], [8.873, 7.211, 5.311], [7.969, 4.474, 8.305], [9.904, 9.843, 5.299], [2.728, 4.519, 6.513], [10.13, 5.786, 11.722], [0.227, 0.651, 5.84], [0.451, 7.987, 6.681], [4.494, 1.259, 5.377], [9.056, 3.33, 11.707], [9.396, 9.761, 9.575], [0.499, 4.005, 10.016], [3.017, 8.369, 9.253], [0.848, 1.177, 9.772], [5.26, 9.871, 14.166], [8.563, 2.838, 5.917], [4.815, 3.684, 11.348], [8.208, 5.837, 5.887], [7.663, 1.846, 9.67], [2.876, 1.287, 7.464], [6.796, 2.114, 12.061], [8.455, 3.114, 7.531], [5.592, 3.574, 5.783], [0.96, 3.376, 15.529], [9.53, 8.482, 6.127], [0.432, 0.506, 7.456], [6.58, 5.996, 5.84], [1.726, 0.815, 5.178], [0.7, 9.694, 11.485], [4.114, 5.325, 6.774], [0.811, 6.047, 8.467], [7.326, 1.817, 5.502], [5.767, 7.853, 10.309], [4.535, 0.992, 12.385], [5.266, 2.142, 11.467], [4.702, 9.838, 12.65], [1.43, 6.865, 7.215], [8.187, 2.056, 11.224], [1.761, 5.754, 6.064], [9.69, 4.557, 10.838], [2.912, 5.085, 10.143], [8.563, 4.352, 5.232], [0.999, 0.315, 13.924], [5.712, 1.647, 7.616], [8.435, 4.721, 9.799], [5.797, 2.002, 6.045], [5.509, 8.854, 11.663], [2.737, 7.598, 7.845], [9.898, 2.016, 5.536], [8.642, 2.045, 21.818], [10.115, 9.044, 23.202], [7.672, 1.667, 15.005], [10.117, 2.044, 23.202], [2.278, 7.294, 22.099], [7.202, 7.33, 19.821], [0.911, 3.792, 23.57], [3.391, 5.544, 21.814], [9.494, 8.692, 18.738], [6.112, 5.546, 21.621], [8.97, 0.295, 23.631], [3.719, 3.794, 23.629], [8.64, 5.547, 21.818], [4.818, 0.427, 19.276], [6.037, 1.998, 19.528], [3.022, 7.406, 18.059], [0.91, 7.295, 23.573], [9.412, 7.339, 16.182], [6.111, 9.044, 21.621], [5.792, 9.03, 19.4], [2.316, 2.09, 18.052], [0.67, 5.335, 19.578], [0.865, 2.043, 21.614], [6.159, 0.294, 23.578], [3.393, 2.044, 21.814], [8.971, 7.296, 23.631], [4.865, 2.043, 23.204], [1.786, 9.171, 18.028], [7.528, 0.296, 22.106], [3.718, 0.295, 23.628], [9.865, 2.056, 17.9], [9.37, -0.124, 16.459], [7.53, 3.795, 22.104], [1.963, 7.242, 16.381], [5.781, 5.64, 19.403], [0.691, 9.215, 19.628], [0.862, 9.043, 21.615], [7.237, 3.836, 19.947], [0.863, 5.545, 21.616], [8.972, 3.797, 23.63], [8.308, 7.309, 17.822], [7.526, 7.296, 22.108], [2.28, 3.793, 22.099], [2.066, 0.314, 19.964], [3.231, 3.914, 17.836], [3.241, 0.232, 17.776], [10.002, 3.685, 19.743], [4.862, 9.044, 23.205], [1.712, 7.237, 19.807], [7.33, 1.917, 17.987], [2.079, 3.829, 19.973], [8.551, 3.818, 18.256], [2.279, 0.295, 22.098], [10.116, 5.545, 23.202], [8.956, 4.028, 16.305], [6.16, 3.794, 23.575], [1.667, 5.383, 14.237], [4.863, 5.543, 23.205], [6.114, 2.043, 21.62], [8.681, 0.231, 18.339], [7.07, 5.579, 17.861], [9.582, 5.801, 18.436], [3.718, 7.294, 23.627], [4.209, 5.737, 17.999], [0.91, 0.295, 23.57], [7.285, 0.198, 19.985], [4.845, 3.547, 19.052], [10.067, 0.422, 19.773], [0.813, 2.063, 19.459], [3.39, 9.045, 21.815], [8.639, 9.045, 21.818], [6.158, 7.294, 23.58], [3.209, 0.964, 14.503], [4.655, 7.385, 19.77], [3.067, 9.588, 12.856], [9.76, 1.948, 15.644], [1.578, 5.097, 17.815], [6.444, 0.153, 15.837], [0.254, 5.515, 16.024], [1.581, 6.559, 12.22], [1.021, 8.239, 13.668], [3.442, 4.113, 15.865], [7.094, 9.202, 17.704], [4.347, 8.902, 17.752], [2.114, 0.117, 16.14], [4.197, 6.602, 14.82], [2.853, 2.889, 13.628], [0.631, 9.004, 15.82], [6.902, 3.86, 14.729], [4.568, 1.048, 16.411]]}, "notes_on_the_results": {"known_limit": "Where our DFT code holds a lanthanide's 4f shell in the core, it uses pslibrary's PAW files with an added f projector. That projector was set by agreement with VASP, so a repeat in VASP isn't wholly independent. "}, "run_times": ["melt and quench of 2 cells with the learned potential PET-MAD, 64 runs (162 atoms): 2,609 to 7,715 s each on 4 vCPUs (AMD EPYC, Intel Xeon).", "r²SCAN relaxation in our DFT code, 124 runs (162 atoms): 99 to 851 s each on 16 vCPUs (AMD EPYC, Intel Xeon).", "HSE06 single point in our DFT code, 4 runs (162 atoms): 441 to 795 s each on 16 vCPUs (AMD EPYC, Intel Xeon)."]}